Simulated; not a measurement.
{"formula": "AgInSiS4", "space_group": "I-4", "property": "dielectric response", "method": {"name": "r²SCAN perturbation theory, at 0 K", "program": "dft", "known_error": "In our tests against measurements, in r²SCAN, electronic permittivities over 5, in transition metals' compounds, were typically 16% too high (12 crystals), and static ones under 20 in those compounds were 13% off (10, mostly measured at room temperature)."}, "notes": ["The indices and the reflectance, at normal incidence, hold well below the gap and above the vibrations, and the polarisability is by Clausius and Mossotti's relation. A single permittivity is a mean over directions, and the single index and the reflectance follow from the mean electronic permittivity. The principal indices are listed lowest first, and the birefringence is their spread.", "Tensors have x along a and y in the plane of a and b, and a Born tensor is that of the atom at its site's listed position, with a row for each direction of the field.", "The listed frequencies are harmonic, at Γ and transverse, with each degenerate set given once. Stability away from Γ wasn't calculated.", "The static permittivity is for a cell that keeps its shape, so it leaves out any part from a piezoelectric strain.", "The remaining notes are on the crystal's structure and ground state.", "r²SCAN puts Cu's and Ag's filled d levels too high, so such a compound's gap is typically 0.6 to 1.1 eV too narrow, and can close."], "structure": {"cell": {"a": 5.912, "c": 9.697}, "sites": [["Ag", "2a", 0, 0, 0], ["In", "2b", 0, 0, 0.5], ["Si", "2c", 0, 0.5, 0.25], ["S", "8g", 0.2177, 0.2729, 0.3575]], "relaxed_in": "r²SCAN", "starting_structure": "a calculated one, made by putting other elements into a structure from the Materials Project or the Crystallography Open Database and relaxing it with the learned potential PET-OMat"}, "values": {"static_permittivity": 8.67, "electronic_permittivity": 5.41, "ionic_permittivity": 3.25, "refractive_index": 2.33, "principal_refractive_indices": [2.319, 2.331, 2.331], "birefringence": 0.011, "reflectance_below_the_gap": 0.159, "electronic_polarisability_Å3_per_formula_unit": 24.1, "static_permittivity_tensor": [[8.72, 0, 0], [0, 8.72, 0], [0, 0, 8.57]], "electronic_permittivity_tensor": [[5.43, 0, 0], [0, 5.43, 0], [0, 0, 5.38]], "born_charges_e": [{"site": "Ag", "mean": 1.04, "tensor": [[1.1, 0.02, 0], [-0.02, 1.1, 0], [0, 0, 0.93]]}, {"site": "In", "mean": 3.0, "tensor": [[3.01, -0.54, 0], [0.54, 3.01, 0], [0, 0, 2.99]]}, {"site": "Si", "mean": 2.9, "tensor": [[2.8, 0.59, 0], [-0.59, 2.8, 0], [0, 0, 3.09]]}, {"site": "S", "mean": -1.74, "tensor": [[-1.5, 0.05, -0.23], [0.09, -1.96, 0.77], [-0.45, 0.83, -1.75]]}], "infrared_active_frequencies_cm-1": [53, 62, 115, 169, 208, 229, 327, 335, 459, 525], "permittivity_that_each_adds": [0.72, 0.05, 0.52, 0.66, 0.23, 0.0, 0.36, 0.04, 0.31, 0.36], "other_optical_frequencies_cm-1": [189, 278, 397], "highest_polar_longitudinal_frequency_cm-1": 552}, "ground_state": {"method": "r²SCAN", "program": "dft", "energy_above_hull_meV_per_atom": 2, "magnetic_order": "none"}, "notes_on_the_results": {"notes": ["Of the 3.25 that the ions add to the mean permittivity, 0.72 comes from the vibration at 53 cm⁻¹ (kinetic energy 48% Ag, 38% S and 11% In), 0.66 from that at 169 cm⁻¹ (63% S, 24% In and 12% Ag) and 0.52 from that at 115 cm⁻¹ (40% S, 36% In, 14% Ag and 10% Si). The polar vibrations' mean frequency, weighted by what each adds and taken over inverse squares, is 98 cm⁻¹.", "The lowest optical vibration's kinetic energy is 48% Ag, 38% S and 11% In, and the highest one's 64% Si and 36% S."]}, "run_times": {"this_property": ["r²SCAN DFPT Γ-point phonons, permittivity and Born charges with their ground state (7 atoms, 5×5×5 k-mesh, further k-points of its own for the field's response): 62 s on 4 vCPUs (Intel Xeon 6975P-C)."]}}